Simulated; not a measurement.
{"formula": "LaCe2GeN5", "space_group": "I4/mcm", "property": "spin–orbit splittings at the band edges", "method": {"name": "r²SCAN with spin–orbit coupling", "program": "dft", "known_error": "In our tests on 11 semiconductors with no atom heavier than tellurium, r²SCAN's split-off energies were typically 5% under the measured ones (in Carrier and Wei, arXiv:cond-mat/0403409), while its gaps are usually too narrow, and its spin splittings have had only one test against measurement (Sakano et al., arXiv:1205.3005)."}, "notes": ["The bands, and so the gap, were made self-consistent with spin–orbit coupling, with no atom moved.", "The crystal has an inversion, which with time reversal keeps every level twofold, so no band's spins are split.", "Coordinates of k are in the reciprocal axes of the conventional cell."], "values": {"r²SCAN_gap_without_the_coupling_eV": 0.99, "r²SCAN_gap_with_the_coupling_eV": 0.95, "valence_top_at": "zone-boundary point k = (0, 0, 1)", "conduction_bottom_at": "Γ", "valence_spin_splitting_meV": 0, "valence_spin_splitting_coefficient_α_eV_Å": 0, "conduction_spin_splitting_meV": 0, "conduction_spin_splitting_coefficient_α_eV_Å": 0}, "structure": {"cell": {"a": 6.661, "c": 11.299}, "sites": [["La", "4a", 0, 0, 0.25], ["Ce", "8h", 0.1819, 0.6819, 0], ["Ge", "4b", 0, 0.5, 0.25], ["N", "4c", 0, 0, 0], ["N", "16l", 0.1484, 0.6484, 0.358]], "relaxed_in": "r²SCAN", "starting_structure": "a calculated one from the Alexandria database"}, "ground_state": {"method": "r²SCAN", "program": "dft", "energy_above_hull_meV_per_atom": 0, "magnetic_order": "none"}, "notes_on_the_results": {"notes": ["Without the coupling, neither edge is a threefold level that lies clear of the other bands, so no split-off energy is given.", "The remaining notes are on the crystal's structure and ground state.", "At its size, the gap in r²SCAN is typically 20 to 40% too narrow, by our tests, and can be under half the real one."]}, "run_times": {"this_property": ["r²SCAN+SOC single point with band energies (18 atoms, 75 k-points, with a search for the band edges over many further k-points): 22 s on 16 vCPUs (Intel Xeon)."]}}